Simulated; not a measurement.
{"formula": "Mo2C", "space_group": "P-31m", "property": "vacancy", "of": {"defect": "Mo vacancy", "charge": 0}, "method": {"name": "r²SCAN supercell, relaxed in a fixed cell", "program": "dft", "known_error": "In 25 pure metals the vacancy's energy was 0.3 eV from the measured one on average and up to 1.1 eV off; no alloy or metallic compound was checked, and of magnetic compounds only two oxides, whose O vacancies were 0.3 and 0.9 eV too high."}, "notes": ["It is in a supercell of 72 atoms that repeats every 9.5 Å.", "In the compound the chemical potential of Mo is at most its element's, and wherever it is lower, the vacancy costs less by as much."], "values": {"formation_energy_with_its_atom_put_in_its_element_eV": 2.22, "the_same_with_no_atom_moved_eV": 2.71, "element_as": "bcc Mo (space group Im-3m)", "change_of_net_moment_muB": 0.0}, "structure": {"cell": {"a": 5.214, "c": 4.756}, "sites": [["Mo", "6k", 0.3333, 0, 0.2485], ["C", "1a", 0, 0, 0], ["C", "2d", "1/3", "2/3", 0.5]], "relaxed_in": "r²SCAN", "starting_structure": "a calculated one from the Open Quantum Materials Database"}, "ground_state": {"method": "r²SCAN", "program": "dft", "energy_above_hull_meV_per_atom": 19, "magnetic_order": "none"}, "notes_on_the_results": {"notes": ["Relaxing moves the nearest atoms: 3 C by 0.08 Å inwards on average.", "A learned potential (PET-OMat) gave DFT its first guess, and found no other low minimum by pushing the atoms around this vacancy.", "The remaining notes are on the crystal's structure and ground state.", "The crystal lies 19 meV per atom above another structure of this formula, one from the Materials Project in space group Pbcn."]}, "run_times": {"this_property": ["The learned potential PET-OMat, relaxations of a supercell with a vacancy (71 atoms, 1 defect position): 29 s on 16 vCPUs (Intel Xeon).", "r²SCAN relaxation in a fixed cell, 2 runs (3×3×3 k-mesh, 5 steps): 74 s (72 atoms) and 80 s (71 atoms) on 16 vCPUs (AMD EPYC).", "r²SCAN single point, 4 runs (71 atoms): from 39 s (3×3×3 k-mesh) to 4.3 min (192 k-points) on 16 vCPUs (AMD EPYC), summing to 9.4 min.", "r²SCAN single point (9 atoms, 1,536 k-points): 3 s on one H100 GPU.", "r²SCAN single point (9 atoms, 6×6×6 k-mesh): 7 s on 4 vCPUs (Intel Xeon Platinum 8488C).", "Together these used 3.3 vCPU-hours and 3 s of an H100.", "Its runs, timed or not, include those on the perfect crystal, but not any shared ones behind its element's energy."]}}